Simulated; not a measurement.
{"film": "amorphous In–Ga–Zn oxide (In:Ga:Zn = 1:1:4)", "defect": "one added H", "method": "Plane-wave PAW DFT in VASP 6.6.1, with the potentials In_d, Ga_d_GW, Zn, O and H, at 450 eV, in a periodic amorphous cell of about 72 metal atoms, made self-consistent at the one k-point (¼, ¼, ¼). Each run begins with a rough one in PBEsol, which in a charged cell gives a BRMIX warning, as it starts from neutral atoms. Every run is a single point at a structure that r²SCAN relaxed in our DFT code, in a cell that a learned potential had quenched. A defect's structure is a minimum from a search about one site. It needn't be the lowest there, nor its charge the stable one. The cell has one defect for about 100 O, and a uniform background cancels any charge. Its O are matched to the perfect film's by the least movement, which also names any vacant site, and a distance from the defect is from the nearest of that site and its H. r²SCAN and LAK are meta-GGAs, and HSE06 is a screened hybrid. A quadrupole coupling, as NMR sees it, is C_Q = eQV_zz/h, where V_zz is the largest principal value in size of the electric field gradient at the nucleus, with the atoms at rest and no spin. η is that tensor's asymmetry, from 0 to 1, and near 1 the sign of C_Q means little. Q is 2.85783 for ²H, −25.58 for ¹⁷O, 772 for ¹¹⁵In, 107 for ⁷¹Ga and 122 for ⁶⁷Zn, in mb (Pyykkö, Mol. Phys. 116, 1328, 2018), the last good to 8%. The cores are frozen, so their polarisation is left out. The atoms described are any H, any hydroxyl's O, the nearest metal to any H on metal and, where electrons are trapped, the nearby metal or pair of metals whose spheres gain most s electrons in r²SCAN. Beside an H, those must also match the metals that hold the electrons in our DFT code. If that leaves no O or no metal, the most changed one is added, which is that within 4 Å whose 1s level the defect moves most, up or down. In, Ga and Zn count as bonded to O within 2.65, 2.35 and 2.5 Å, and to H within 2.45, 2.2 and 2.25, and H to O within 1.3.", "film's_making": "The film is modelled by 6 cubic, periodic and stoichiometric cells of 156 atoms, with no surface and no hydrogen of their own. A learned potential cooled each from a melt, at 10 K/ps from 1,900 to 700 K, at no pressure. 2 more of this film's cells were dropped for beginning to crystallise. r²SCAN relaxed the cells to zero pressure, though a cube keeps a shear stress of about 1 GPa, and aged them: it put a vacancy (neutral, and +2) or a proton at each O, or a hydride beside each metal atom, relaxed, undid that and relaxed again, and kept any form that was over 0.04 eV lower with no O–O or metal–metal bond. A wider search can still find lower ones. A sputtered or ALD film isn't made so, and its structure may differ.", "known_errors": "Against PySCF's r²SCAN with all electrons in 11 small molecules, the gradients at In, Ga and Zn were on average 10 to 12% too small with the usual potentials, and 2 to 4% with semicore ones, which free the next s and p shells. With either they were about 4% too small at O, and 3% too large at H. In four cells of amorphous InGaZnO₄, semicore potentials raised In's by 10%, Ga's by 9% and Zn's by 4%. No value here is corrected for that. In five defects' cells with the usual potentials, a cutoff of 600 eV or four k-points moved an element's in r²SCAN by under 1% on average. No larger cell was tried, and no second code has repeated a film.", "lab_check": "Against seven measured couplings of Zn, Ga and O in crystalline oxides and hydroxides, r²SCAN's median miss was 20%, which misses our bar of 15%, LAK's 20% and HSE06's 18%. r²SCAN's were 20 to 26% too small at three Ga, 43% at the one Zn, and up to 17% too large at three O. With semicore potentials, which we tried afterwards, its median miss was 18%. We found none at In or H, or in a film.", "series": "Quadrupole couplings: added H atoms in amorphous In–Ga–Zn oxide (In:Ga:Zn = 1:1:4)", "cell": {"name": "cell 5, site 107", "atoms_with_no_defect": "In12 Ga12 Zn48 O84", "side_Å": 12.55, "film's_density_g/cm³": 5.7}, "charge": "−1", "hydrogen_is": "a hydroxyl", "atoms_within_4_Å_of_the_defect_or_described_below,_by_their_numbers_in_this_cell,_xyz_in_Å": "H 156: 0.00 0.00 0.00; O 117: -0.15 -0.90 -0.31; Zn 51: 0.99 -2.20 0.56; O 99: -2.40 0.49 -0.44; In 11: -1.39 -0.69 -2.14; Zn 68: 0.70 0.48 2.73; In 3: -2.53 -0.61 1.31; O 147: 1.03 2.11 1.79; O 150: 2.09 -1.06 1.82; O 138: -1.04 1.44 -2.54; O 107: -1.45 0.82 2.75; O 94: 0.98 -0.89 -3.17; Zn 46: 2.33 -1.54 -2.00; Zn 37: -2.24 2.45 -1.01; Zn 66: 0.20 2.84 -2.05; O 98: 1.77 -3.05 -0.96; O 85: -1.62 3.27 0.95; O 89: -0.93 -2.83 -2.48; O 132: 3.71 -0.85 -0.87; Ga 21: 3.77 -0.63 0.96; Zn 65: 2.86 2.21 1.62; In 9: -1.34 -2.43 3.01", "about_this_form": ["Its H is bonded as at charge +1, and metals nearby trap the two further electrons. Except in Ga-rich films with no In, such forms nearly always lie over their site's form at +1 in HSE06, even with the Fermi level at the conduction edge.", "The film doesn't go back once this defect is undone, so its changes include a lasting rearrangement."], "nuclei": [{"nucleus": "²H of atom 156", "is": "a hydroxyl's H", "neighbours_(and_how_many_O_each_metal_has)": "nearest O at 0.965 and 2.49 Å; its O has Zn at 1.93 Å (4 O), In at 2.22 Å (7 O)", "C_Q_MHz": {"r²SCAN": 0.306, "LAK": 0.306, "HSE06": 0.308}, "η": {"r²SCAN": 0.07, "LAK": 0.07, "HSE06": 0.07}}, {"nucleus": "¹⁷O of atom 117", "is": "a hydroxyl's O", "neighbours_(and_how_many_O_each_metal_has)": "Zn at 1.93 Å (4 O), In at 2.22 Å (7 O); H at 0.965 Å", "from_the_defect_Å": 0.97, "in_the_perfect_film": "Zn at 1.92 Å (4 O), In at 2.10 Å (4 O), In at 2.14 Å (5 O), Zn at 2.27 Å (5 O)", "moved_from_there_Å": 2.15, "in_the_perfect_film_in_r²SCAN": {"C_Q_MHz": 2.89, "η": 0.94}, "C_Q_MHz": {"r²SCAN": -7.3, "LAK": -7.6, "HSE06": -7.3}, "η": {"r²SCAN": 0.95, "LAK": 0.85, "HSE06": 0.98}}, {"nucleus": "¹¹⁵In of atom 9", "is": "a metal with a share of the trapped electrons", "neighbours": "O at 2.07, 2.11 and 2.19 Å; nearest metal In at 2.75 Å", "from_the_defect_Å": 4.09, "in_the_perfect_film": "O at 2.03, 2.05, 2.09 and 2.10 Å; nearest metal Zn at 2.99 Å", "moved_from_there_Å": 0.43, "s_electrons_gained_in_r²SCAN": 0.12, "in_the_perfect_film_in_r²SCAN": {"C_Q_MHz": -183, "η": 0.51}, "C_Q_MHz": {"r²SCAN": 239, "LAK": 244, "HSE06": 256}, "η": {"r²SCAN": 0.77, "LAK": 0.86, "HSE06": 0.8}}, {"nucleus": "¹¹⁵In of atom 3", "is": "a metal with a share of the trapped electrons", "neighbours": "O at 2.07, 2.12, 2.30 and 2.40 Å; nearest metal In at 2.75 Å", "from_the_defect_Å": 2.91, "in_the_perfect_film": "O at 2.05, 2.09, 2.14, 2.18 and 2.26 Å; nearest metal Zn at 3.07 Å", "moved_from_there_Å": 0.11, "s_electrons_gained_in_r²SCAN": 0.1, "in_the_perfect_film_in_r²SCAN": {"C_Q_MHz": -138, "η": 0.94}, "C_Q_MHz": {"r²SCAN": -331, "LAK": -342, "HSE06": -351}, "η": {"r²SCAN": 0.47, "LAK": 0.45, "HSE06": 0.47}}], "other_atoms_within_4_Å": {"columns": "the atom (and its neighbours), its distance from the defect in Å, C_Q in MHz in the perfect film in r²SCAN, the same here in r²SCAN, LAK and HSE06, and η here in r²SCAN", "rows": ["Zn 51 (4 O) 2.48 -29.3 28.7 29.1 29.1 0.26", "O 99 (In2Zn2) 2.49 2.71 -2.64 -2.43 -2.79 0.17", "In 11 (7 O, was 6 O) 2.64 204 134 133 140 0.57", "Zn 68 (4 O, was 5 O) 2.85 -16.8 -32.8 -33.3 -34.0 0.55", "O 147 (InZn2) 2.95 5.37 4.94 4.45 5.22 0.69", "O 150 (GaZn3) 2.97 -2.91 2.89 2.73 3.02 0.87", "O 138 (In2Zn2) 3.10 3.37 3.43 3.17 3.64 0.46", "O 107 (InGaZn2) 3.22 3.04 -1.89 -1.79 -1.99 0.90", "O 94 (InZn3) 3.43 -1.38 -2.41 -2.34 -2.45 0.82", "Zn 46 (4 O) 3.44 20.5 -20.0 -20.1 -21.0 0.95", "Zn 37 (5 O) 3.47 -11.9 -17.5 -18.1 -18.3 0.65", "Zn 66 (4 O) 3.51 46.3 45.8 46.7 46.3 0.31", "O 98 (InZn3) 3.65 1.97 1.35 1.21 1.47 0.61", "O 85 (InGaZn2) 3.77 -2.41 -2.14 -2.06 -2.17 0.80", "O 89 (InZn3) 3.87 -3.96 -3.15 -2.94 -3.34 0.66", "O 132 (InGaZn) 3.91 4.81 5.11 4.78 5.31 0.70", "Ga 21 (4 O) 3.94 -10.5 -12.8 -12.8 -13.3 0.51", "Zn 65 (3 O) 3.96 56.5 60.2 60.9 60.8 0.43"]}, "run_times": ["r²SCAN ground state, with core levels and field gradients, in VASP, 2 runs (156 to 157 atoms): 363 to 602 s each on 16 vCPUs (AMD EPYC).", "LAK ground state, with core levels and field gradients, in VASP (157 atoms): 570 s on 16 vCPUs (Intel Xeon).", "HSE06 ground state, with core levels and field gradients, in VASP (157 atoms): 2,842 s on 16 vCPUs (Intel Xeon)."]}